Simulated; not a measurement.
{"formula": "SrCeAsP", "space_group": "R3m", "property": "band gap", "method": {"name": "HSE06, without phonons or spin–orbit coupling, but for the values that name the coupling", "program": "dft", "known_error": "In our three tests on gaps that end in an empty f level, HSE06 without spin–orbit coupling lay 0 to 1.1 eV above the measured optical gap."}, "notes": ["Coordinates of k are in the reciprocal axes of the conventional cell.", "The remaining notes are on the crystal's structure and ground state.", "r²SCAN leaves the 4f electron of trivalent Ce at the Fermi level, which can make an insulator a metal. A partly filled 4f shell has several states in r²SCAN, and a calculation can end in one that is up to 0.1 eV per atom above the lowest."], "caution": "The crystal's structure or ground state is in some doubt; see the notes after the results.", "values": {"band_gap_eV": 1.12, "gap_type": "indirect", "valence_top_at": "Γ", "conduction_bottom_at": "zone-boundary point k = (0, 0.5, 1)", "least_direct_gap_eV": 1.42, "least_direct_gap_at": "zone-boundary point k = (0, 0.5, 1)", "band_gap_with_spin_orbit_eV": 1.05}, "structure": {"cell": {"a": 4.253, "c": 20.973}, "sites": [["Sr", "3a", 0, 0, 0], ["Ce", "3a", 0, 0, 0.4961], ["As", "3a", 0, 0, 0.2387], ["P", "3a", 0, 0, 0.759]], "relaxed_in": "r²SCAN+rVV10", "starting_structure": "a calculated one from the Alexandria database"}, "ground_state": {"method": "r²SCAN+rVV10", "program": "dft", "energy_above_hull_meV_per_atom": 7, "band_gap_eV": 0.76, "magnetic_order": "none"}, "notes_on_the_results": {"notes": ["The gap with spin–orbit coupling is HSE06's, less the 0.07 eV that the coupling takes from the gap in r²SCAN on this structure.", "The remaining notes are on the crystal's structure and ground state.", "Its Ce comes out tetravalent, with no moment, which is doubtful in a compound without N, O, F or Cl: in our tests Ce was trivalent in all 30 such compounds that had a gap and a measured structure, though most of their formulas ask for that. So the real crystal, if it exists, may have moments on Ce, and then a narrower gap or none, whatever the method's usual error."]}, "run_times": {"this_property": ["HSE06 single point with band energies (4 atoms, 196 k-points, bands at 3 k-points): 42 s on 16 vCPUs (AMD EPYC).", "r²SCAN single point, 2 runs (4 atoms): 10 s (108 k-points) and 16 s (392 k-points) on 4 vCPUs (Intel Xeon).", "r²SCAN single point with band energies, 2 runs (4 atoms, 242 k-points): 8 s (bands at 18 k-points) and 26 s (bands at 150 k-points) on 4 vCPUs (Intel Xeon).", "r²SCAN+SOC single point with band energies (4 atoms, 196 k-points, with a search for the band edges over many further k-points): 11 s on 16 vCPUs (AMD EPYC).", "Together these used 18 vCPU-minutes.", "Of these, the runs added for a study of the band edges with spin–orbit coupling (methods run: r²SCAN, r²SCAN+SOC) used 6.9 vCPU-minutes.", "A calculation may also rest on runs that weren't added for it."]}}